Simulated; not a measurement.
{"formula": "VFeNiSi", "space_group": "F-43m", "property": "plasma frequency and Fermi velocity", "method": {"name": "r²SCAN", "program": "The DFT code and BoltzTraP2 26.3.1", "known_error": "In our tests on 28 metals, its plasma frequencies missed the measured ones by 13% in the median and were mostly too high, most of all in the magnets Fe and FeSn, at 1.7 and 2.6 times the measured."}, "notes": ["BoltzTraP2 interpolated the bands from 205 irreducible k-points. The sums over the Fermi surface are at 300 K, without spin–orbit coupling. The plasma frequency is Drude's, unscreened. All electrons are taken to have one mean free path λ, which isn't calculated. Correlations that make electrons heavier are left out.", "These are the figures of the magnetic order that is given, and can change much with that order.", "The remaining notes are on the crystal's structure and ground state.", "r²SCAN puts the magnetic metals Cr, Fe and Co too low in energy beside many of their compounds, so one that has been made can seem unstable, most of all where that element is among its competing phases.", "r²SCAN can give a metal moments that are too large, or that the real one lacks, and can choose the wrong order."], "caution": "The crystal's structure or ground state is in some doubt; see the notes after the results.", "structure": {"cell": {"a": 5.667}, "sites": [["V", "4a", 0, 0, 0], ["Fe", "4c", 0.25, 0.25, 0.25], ["Ni", "4d", 0.75, 0.75, 0.75], ["Si", "4b", 0.5, 0.5, 0.5]], "relaxed_in": "r²SCAN", "starting_structure": "a calculated one from the Alexandria database"}, "values": {"plasma_frequency_eV": 3.43, "rms_fermi_velocity_1e5_m_per_s": 2.9, "resistivity_times_mean_free_path_1e-16_ohm_m2": 12.6, "spin_polarisation_of_current_percent": 26}, "ground_state": {"method": "r²SCAN", "program": "dft", "energy_above_hull_meV_per_atom": 113, "magnetic_order": "ferrimagnetic"}, "notes_on_the_results": {"notes": ["The mean plasma frequency is 2.73 eV for the majority spin and 2.08 eV for the minority spin, which add in squares. In these sums the two spins have 0.35 and 0.26 states per eV and atom, with root-mean-square velocities of 3.03 and 2.72 × 10⁵ m/s. With one relaxation time, the current's spin polarisation is 26%, in favour of the majority spin.", "The remaining notes are on the crystal's structure and ground state.", "The crystal's relaxation moved far from the starting structure.", "The crystal's relaxation began in space group I-4m2 with 4 atoms in the primitive cell, and ended within 0.03 Å of the higher symmetry of space group F-43m.", "In its magnetic order, a distortion shifts atoms by up to 0.01 Å, which is averaged out in the structure that is given."]}, "run_times": {"this_property": ["r²SCAN single point with band energies, 3 runs (8 atoms, 864 k-points, spin-polarised): from 11 s (bands at 90 k-points) to 37 s (bands at 205 k-points) on 16 vCPUs, summing to 64 s.", "BoltzTraP2, band interpolation and Boltzmann transport, 2 runs (8 atoms, 13 bands): 5 s (90 irreducible k-points) and 5 s (205 irreducible k-points) on 4 vCPUs (Intel Xeon).", "Together these used 18 vCPU-minutes."]}}